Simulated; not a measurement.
{"formula": "HfMo2", "space_group": "Fd-3m", "property": "plasma frequency and Fermi velocity", "method": {"name": "r²SCAN", "program": "The DFT code and BoltzTraP2 26.3.1", "known_error": "In our tests on 28 metals, its plasma frequencies missed the measured ones by 13% in the median and were mostly too high, most of all in the magnets Fe and FeSn, at 1.7 and 2.6 times the measured."}, "notes": ["BoltzTraP2 interpolated the bands from 165 irreducible k-points. The sums over the Fermi surface are at 300 K, without spin–orbit coupling. The plasma frequency is Drude's, unscreened. All electrons are taken to have one mean free path λ, which isn't calculated. Correlations that make electrons heavier are left out."], "values": {"plasma_frequency_eV": 5.13, "rms_fermi_velocity_1e5_m_per_s": 6.14, "resistivity_times_mean_free_path_1e-16_ohm_m2": 12.1}, "structure": {"origin_choice": 2, "cell": {"a": 7.551}, "sites": [["Hf", "8a", 0.125, 0.125, 0.125], ["Mo", "16d", 0.5, 0.5, 0.5]], "relaxed_in": "r²SCAN", "starting_structure": "a measured one from the Crystallography Open Database"}, "ground_state": {"method": "r²SCAN", "program": "dft", "energy_above_hull_meV_per_atom": 0, "magnetic_order": "none"}, "run_times": {"this_property": ["r²SCAN single point with band energies, 5 runs (6 atoms, 432 k-points): from 4 s (bands at 35 k-points) to 13 s (bands at 320 k-points) on 4 vCPUs (AMD EPYC), summing to 39 s.", "BoltzTraP2, band interpolation and Boltzmann transport, 3 runs (6 atoms, 8 bands): from 12 s (35 irreducible k-points) to 14 s (72 irreducible k-points) on 4 vCPUs (AMD EPYC), summing to 39 s.", "Together these used 5.2 vCPU-minutes."]}}